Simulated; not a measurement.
{"formula": "Hf2ON2", "space_group": "P1", "property": "refractive index and optical absorption", "method": {"name": "r²SCAN by independent particles, moved to HSE06's gap, without excitons, local fields, phonons or spin–orbit coupling", "program": "dft", "known_error": "In our tests on 54 crystals with direct gaps over 1.2 eV, it missed the refractive index measured below the gap by 3% on average, while Abbe numbers were about a quarter too high, and absorption near the edge was often only half the measured."}, "notes": ["The onsets share the error of HSE06's gap. In our tests on 150 semiconductors to which it gave 1 to 4 eV, HSE06 missed the measured gap by 0.3 eV on average, and was up to about 1 eV too narrow in ionic ones.", "The remaining notes are on the crystal's structure and ground state.", "The gap in r²SCAN is typically 20 to 30% too narrow, by our tests."], "caution": "The crystal's structure or ground state is in some doubt; see the notes after the results.", "values": {"refractive_index_at_long_wavelengths": 2.48, "electronic_permittivity": 6.16, "refractive_index_at_589_nm": 2.58, "refractive_index_at_589_nm_by_polarisation": {"at 14° from c": 2.57, "at 19° from a": 2.58, "at 47° from b": 2.59}, "birefringence_at_long_wavelengths": 0.018, "birefringence_at_589_nm": 0.02, "abbe_number": 20, "onset_of_direct_absorption_at_1_per_μm_eV": 3.81, "onset_above_band_gap_eV": 0.64, "onset_of_direct_absorption_at_10_per_μm_eV": 4.17, "direct_absorption_at_589_nm_per_μm": 0, "efficiency_of_an_ideal_solar_cell_0.5_μm_thick_by_direct_absorption_percent": 0.8}, "structure": {"cell": {"a": 8.648, "b": 8.719, "c": 8.723, "alpha": 109.67, "beta": 109.34, "gamma": 109.16}, "sites": [["Hf", "1a", 0, 0, 0], ["Hf", "1a", 0.0036, 0.4926, 0.4934], ["Hf", "1a", 0.0453, 0.8107, 0.2752], ["Hf", "1a", 0.2196, 0.5304, 0.2358], ["Hf", "1a", 0.2508, 0.2789, 0.5267], ["Hf", "1a", 0.2638, 0.782, 0.0274], ["Hf", "1a", 0.287, 0.0276, 0.8187], ["Hf", "1a", 0.473, 0.7425, 0.7872], ["Hf", "1a", 0.501, 0.5612, 0.0621], ["Hf", "1a", 0.5054, 0.0686, 0.5602], ["Hf", "1a", 0.5264, 0.3037, 0.2648], ["Hf", "1a", 0.7066, 0.5175, 0.7383], ["Hf", "1a", 0.7421, 0.7697, 0.5284], ["Hf", "1a", 0.7608, 0.2899, 0.0383], ["Hf", "1a", 0.795, 0.039, 0.3136], ["Hf", "1a", 0.9746, 0.2557, 0.7873], ["O", "1a", 0.0252, 0.0145, 0.7417], ["O", "1a", 0.2437, 0.0422, 0.5649], ["O", "1a", 0.2606, 0.5099, 0.4887], ["O", "1a", 0.5204, 0.0035, 0.7819], ["O", "1a", 0.708, 0.0009, 0.518], ["O", "1a", 0.7923, 0.7717, 0.2991], ["O", "1a", 0.8021, 0.5565, 0.5411], ["O", "1a", 0.9759, 0.7258, 0.9943], ["N", "1a", 0.0134, 0.0451, 0.2553], ["N", "1a", 0.0265, 0.2902, 0.5736], ["N", "1a", 0.2083, 0.7437, 0.7521], ["N", "1a", 0.2214, 0.5085, 0.9835], ["N", "1a", 0.2778, 0.0482, 0.0671], ["N", "1a", 0.3012, 0.8195, 0.3025], ["N", "1a", 0.4808, 0.2655, 0.4814], ["N", "1a", 0.4849, 0.5454, 0.3077], ["N", "1a", 0.4886, 0.5043, 0.7964], ["N", "1a", 0.5097, 0.3086, 0.009], ["N", "1a", 0.5306, 0.8259, 0.0635], ["N", "1a", 0.7212, 0.7935, 0.7653], ["N", "1a", 0.7399, 0.2341, 0.2552], ["N", "1a", 0.7669, 0.3239, 0.7995], ["N", "1a", 0.979, 0.5544, 0.2681], ["N", "1a", 0.9951, 0.2444, 0.0391]], "relaxed_in": "r²SCAN", "starting_structure": "a calculated one from the Materials Project"}, "ground_state": {"method": "r²SCAN", "program": "dft", "energy_above_hull_meV_per_atom": 6, "magnetic_order": "none"}, "notes_on_the_results": {"notes": ["Every transition is moved up by 0.75 eV, which makes the least direct gap 3.20 eV, as in HSE06. The band gap in HSE06 is 3.17 eV, and without phonons nothing is absorbed between the two.", "The transition across r²SCAN's least direct gap, at Γ, is weak: its Kane energy 2|p|²/m is 0.03 eV, as a mean over polarisations. The first transition at that point whose mean Kane energy is 1 eV or more lies 0.96 eV higher.", "Direct absorption that is under 1 per μm, but can still matter in a thick piece, begins at the least direct gap of 3.20 eV.", "Some polarisation reaches 1 per μm at 3.68 eV, and at 3.92 eV all of them do, a spread of 0.24 eV. The first polarisation lies at 32° from c and the last at 16° from a, 76° apart.", "Up to 10 eV, the mean ε₂, smoothed by 0.1 eV, has a peak of 7.5 at 5.4 eV.", "Sunlight (AM1.5G) offers 1.1 mA/cm² above the band gap of 3.17 eV, of which a film 500 nm thick on a mirror, with no reflection at its front, absorbs 0.3. With only the radiative loss of a perfect absorber with that gap, a film's efficiency would be 0.8%.", "The remaining notes are on the crystal's structure and ground state.", "The crystal lies 6 meV per atom above another structure of this formula, one from the Materials Project in space group P1 too but with its atoms arranged differently."]}, "run_times": {"this_property": ["HSE06 single point with band energies (40 atoms, 3×3×3 k-mesh, bands at 9 k-points): 4.1 min on 32 vCPUs (Intel Xeon).", "r²SCAN single point with independent-particle optics (40 atoms, 48 k-points, 464 bands, k·p interpolation between the k-points): 4.6 min on 16 vCPUs (Intel Xeon).", "r²SCAN single point with independent-particle optics (40 atoms, 48 k-points, 1 k-point for the optics, 135 empty bands): 1.9 min on 16 vCPUs (Intel Xeon).", "Together these used 3.9 vCPU-hours."]}}